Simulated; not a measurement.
{"material": "amorphous SiO₂/largely crystalline HfO₂ with an oxide layer of 75% Ca and 25% Nb", "family": "dipole layers between amorphous silica and largely crystalline hafnia", "design": {"dopant": "Nb", "codopant": "Ca", "share": 75}, "added_cations_1e14_per_cm2": {"Ca": 5.44, "Nb": 1.81}, "method": "Learned potentials made this structure. NEP89 quenched the two films, and PET-MAD relaxed them, and then, with every mass set to 25 u, melted the middle of the stack at 5000 K, held it at 3200 K for 4.5 ps, cooled it to 1400 K in 9 ps and then to 100 K, and relaxed it. r²SCAN at 500 eV (PAW, Γ point, dipole correction) then relaxed it for up to 12 steps, towards 0.12 eV/Å. Atoms tagged 0 stayed where the potentials put them, and those tagged 2 moved as one body. The undoped stacks' and crystalline oxides' values were calculated beforehand in the DFT code, with the same PAW files. A threshold shift is the vacuum step of a blank, which is the same stack with a layer of HfO₂, less this stack's.", "check_against_measurements": "This method missed its check: for six elements, differences between mean shifts were 0.32 V off, where 0.25 was allowed and predicting no change gives 0.44. That supports a large change's direction, and not its size. The other quantities are unchecked. No measured shift was compared for Ca. No measured shift was compared for Nb.", "limits": "There is no silicon channel, gate metal or fixed charge, and the layer was put at the interface by hand. The potentials have no explicit long-range electrostatics. PET-MAD's energies favour large dipoles more than r²SCAN's do, so it probably exaggerates differences between layers. The slab's free faces can set its gap. The melt's height is fixed by an assumed volume for each oxide, which the added thickness mostly repeats.", "note": "This is one small glass. Its step scatters from glass to glass by 0.6 to 1.2 V, depending on the layer, so only the mean of many is a prediction. A state's shares are as the DFT code divides it among the atoms, and another division would give other shares.", "zero_of_the_shifts": "The blank only adds HfO₂ to HfO₂, which should shift nothing, yet its vacuum step lies 0.26 ± 0.05 V from that of the stack with no layer, for an unknown cause. So the zero of these shifts is unsure by about that much, and those from the blank were mostly more negative than the measured ones.", "threshold_shift_of_all_cells_V": {"mean": -0.777, "standard_error": 0.077, "cells": 128, "mean_from_the_stack_with_no_layer": -0.513}, "r2SCAN": {"vacuum_step_hafnia_less_silica_eV": 0.66, "slab_gap_eV": 3.192, "highest_filled_state_shares": {"O": 0.95, "Si": 0.0, "Hf": 0.05, "Nb": 0.0, "Ca": 0.0}, "lowest_empty_state_shares": {"O": 0.31, "Si": 0.02, "Hf": 0.03, "Nb": 0.63, "Ca": 0.01}, "threshold_shift_V": -1.83, "largest_force_left_eV_per_angstrom": 0.392, "dopants": {"Ca": {"effective_coordination_number": 4.73, "oxygen_bond_angstrom": 2.299, "share_of_its_oxygens_on_Si": 0.35, "share_of_its_oxygens_on_Hf": 0.57}, "Nb": {"effective_coordination_number": 4.7, "oxygen_bond_angstrom": 1.934, "share_of_its_oxygens_on_Si": 0.2, "share_of_its_oxygens_on_Hf": 0.6}}, "Si_O_Si_bridges": 44, "oxygens_on_one_Si": 7, "O_O_bonds": 0}, "structure_from_the_learned_potentials": {"cell_angstrom": [10.5, 10.5, 29.0], "elements": "O O O O O Si Si O O O O O O O Si O O Si O O O Si Si Si Si O O Si O O O Si O Si O O O O O O O Si O O O Si O Si O O Si Si O O Si O Si O O Si Si O O O Si O Si O O Si O Si Hf Hf Hf Hf Hf O O O O Hf O O Hf O Hf Hf Hf O O O O Hf O Hf O O O O O O O O O O O O O O O Hf Hf O Hf O Hf O O O Hf O Hf O O O O Hf O Hf O Hf Hf Hf O O O O O O O O O Hf O Nb Ca O O O O Ca O Ca Nb Ca O O O O O Ca Ca", "tags": "1110111100111110000111101000101100000110110110000100000100101100011000012121212121222121221112221112222122112112122122121111221111112122122122111111111111111111111", "positions_angstrom": [[5.179, 9.884, 11.059], [1.838, 7.777, 10.661], [2.245, 4.811, 10.228], [6.349, 4.383, 5.88], [6.937, 8.852, 9.527], [2.958, 6.881, 14.272], [3.095, 5.014, 11.637], [4.696, 5.195, 11.214], [3.03, 7.819, 6.232], [0.044, 4.913, 8.61], [0.048, 0.397, 9.93], [6.48, 5.767, 14.381], [7.604, 9.424, 12.186], [7.686, 2.584, 12.344], [4.069, 0.512, 11.048], [4.617, 9.996, 6.401], [5.6, 1.878, 5.886], [1.66, 4.864, 8.667], [2.139, 3.711, 7.634], [2.759, 6.166, 12.745], [6.174, 7.38, 11.585], [7.729, 3.353, 10.958], [2.418, 8.777, 9.523], [7.954, 4.515, 6.144], [6.085, 5.97, 10.785], [3.749, 8.804, 8.581], [10.024, 2.492, 7.566], [2.183, 3.877, 6.014], [6.502, 2.884, 10.007], [4.959, 3.397, 7.96], [3.812, 1.093, 12.522], [1.02, 0.284, 11.2], [3.728, 3.622, 5.584], [8.817, 10.15, 6.28], [9.662, 0.844, 5.549], [1.021, 2.878, 5.418], [1.15, 9.013, 8.579], [7.266, 4.947, 11.308], [6.284, 6.324, 9.229], [2.187, 6.271, 8.072], [1.338, 1.673, 11.894], [2.548, 2.1, 12.934], [5.723, 0.973, 8.359], [9.767, 8.394, 10.122], [2.597, 10.246, 10.509], [6.803, 7.678, 8.431], [1.872, 5.429, 5.605], [10.202, 9.527, 9.063], [5.679, 7.827, 7.262], [2.273, 1.79, 14.438], [5.149, 3.364, 6.332], [10.038, 2.383, 5.938], [9.385, 9.998, 7.782], [8.171, 4.303, 7.76], [5.798, 0.552, 6.777], [4.138, 1.812, 10.085], [9.48, 3.697, 8.508], [8.848, 3.365, 5.398], [0.602, 9.529, 12.1], [4.233, 8.568, 7.067], [6.546, 8.94, 11.135], [9.062, 3.284, 10.022], [7.244, 10.468, 6.397], [8.555, 5.945, 5.628], [9.135, 7.288, 6.347], [3.042, 3.605, 12.488], [5.331, 2.328, 9.105], [8.223, 7.359, 7.706], [0.26, 7.228, 6.525], [1.817, 6.752, 6.56], [8.934, 8.699, 5.546], [0.289, 8.025, 11.399], [0.955, 1.376, 23.166], [5.309, 4.798, 19.445], [3.55, 3.126, 22.081], [10.276, 8.382, 19.448], [8.798, 6.626, 22.058], [3.785, 3.217, 19.967], [2.434, 4.875, 21.785], [3.411, 5.699, 15.316], [7.678, 4.877, 21.773], [2.571, 3.173, 18.22], [4.921, 3.13, 23.554], [7.363, 10.12, 23.591], [6.215, 1.375, 23.177], [9.151, 10.13, 19.949], [3.551, 6.628, 22.078], [5.397, 5.307, 15.961], [8.796, 10.126, 22.057], [2.107, 3.124, 23.602], [3.745, 10.131, 19.842], [8.955, 6.672, 19.868], [3.911, 8.15, 17.982], [6.215, 4.876, 23.174], [10.165, 3.126, 23.533], [0.96, 4.874, 23.168], [6.156, 10.158, 18.989], [4.25, 1.961, 17.765], [6.58, 4.914, 17.629], [4.96, 1.382, 21.595], [4.96, 8.376, 21.594], [7.364, 6.626, 23.588], [2.106, 6.626, 23.594], [1.758, 1.253, 18.106], [7.68, 8.376, 21.77], [10.207, 1.38, 21.576], [6.304, 3.005, 19.485], [9.138, 3.104, 19.935], [10.208, 8.38, 21.578], [3.727, 10.092, 16.394], [1.096, 3.124, 19.616], [6.217, 8.374, 23.172], [7.84, 6.573, 18.008], [7.363, 3.127, 23.59], [0.959, 8.377, 23.165], [3.855, 6.562, 20.031], [3.548, 10.129, 22.077], [4.919, 10.129, 23.549], [4.127, 7.998, 14.304], [2.105, 10.127, 23.598], [2.43, 9.812, 17.91], [6.349, 7.426, 16.656], [5.124, 1.362, 19.439], [9.7, 1.562, 17.609], [10.166, 6.627, 23.532], [4.919, 6.628, 23.554], [1.081, 9.908, 19.521], [5.204, 8.5, 19.506], [1.426, 5.018, 17.944], [2.566, 6.573, 18.512], [6.343, 6.758, 19.411], [10.406, 4.839, 19.473], [8.796, 3.127, 22.058], [0.031, 1.261, 19.483], [2.432, 1.378, 21.783], [10.208, 4.874, 21.58], [1.433, 3.074, 16.397], [2.434, 8.38, 21.784], [4.958, 4.881, 21.595], [3.966, 4.962, 17.921], [10.163, 10.132, 23.531], [7.679, 1.376, 21.779], [9.731, 1.67, 14.85], [5.153, 8.87, 15.784], [1.039, 6.66, 19.836], [0.462, 1.454, 16.131], [6.036, 3.938, 13.256], [1.315, 8.037, 17.685], [9.254, 9.068, 14.788], [9.181, 5.016, 17.878], [9.63, 6.532, 15.502], [7.981, 3.076, 17.998], [9.235, 8.146, 17.613], [4.396, 1.502, 15.521], [10.363, 8.184, 15.909], [8.256, 7.196, 13.623], [6.127, 10.336, 15.006], [0.937, 10.084, 16.267], [1.521, 7.382, 14.878], [5.402, 3.467, 15.284], [10.139, 6.98, 12.343], [0.905, 5.111, 15.725], [8.047, 0.41, 13.826]]}, "structure_after_r2SCAN": {"cell_angstrom": [10.5, 10.5, 29.0], "elements": "O O O O O Si Si O O O O O O O Si O O Si O O O Si Si Si Si O O Si O O O Si O Si O O O O O O O Si O O O Si O Si O O Si Si O O Si O Si O O Si Si O O O Si O Si O O Si O Si Hf Hf Hf Hf Hf O O O O Hf O O Hf O Hf Hf Hf O O O O Hf O Hf O O O O O O O O O O O O O O O Hf Hf O Hf O Hf O O O Hf O Hf O O O O Hf O Hf O Hf Hf Hf O O O O O O O O O Hf O Nb Ca O O O O Ca O Ca Nb Ca O O O O O Ca Ca", "tags": "1110111100111110000111101000101100000110110110000100000100101100011000012121212121222121221112221112222122112112122122121111221111112122122122111111111111111111111", "positions_angstrom": [[5.148, 9.887, 10.951], [1.824, 7.758, 10.641], [2.257, 4.794, 10.195], [6.349, 4.383, 5.88], [6.945, 8.895, 9.46], [2.952, 7.088, 14.067], [3.12, 5.034, 11.581], [4.708, 5.236, 11.145], [3.03, 7.819, 6.232], [0.044, 4.913, 8.61], [0.036, 0.409, 9.905], [6.472, 5.8, 13.939], [7.591, 9.549, 12.071], [7.681, 2.6, 12.293], [4.049, 0.512, 10.988], [4.617, 9.996, 6.401], [5.6, 1.878, 5.886], [1.66, 4.864, 8.667], [2.139, 3.711, 7.634], [2.737, 6.16, 12.666], [6.198, 7.44, 11.512], [7.734, 3.367, 10.917], [2.414, 8.765, 9.522], [7.954, 4.515, 6.144], [6.112, 6.006, 10.767], [3.749, 8.804, 8.581], [10.024, 2.492, 7.566], [2.183, 3.877, 6.014], [6.482, 2.866, 10.007], [4.959, 3.397, 7.96], [3.845, 1.126, 12.452], [1.015, 0.284, 11.168], [3.728, 3.622, 5.584], [8.817, 10.15, 6.28], [9.662, 0.844, 5.549], [1.021, 2.878, 5.418], [1.15, 9.013, 8.579], [7.293, 4.958, 11.197], [6.282, 6.333, 9.199], [2.187, 6.271, 8.072], [1.366, 1.69, 11.804], [2.57, 2.129, 12.834], [5.723, 0.973, 8.359], [9.754, 8.389, 10.1], [2.584, 10.242, 10.477], [6.803, 7.678, 8.431], [1.872, 5.429, 5.605], [10.202, 9.527, 9.063], [5.679, 7.827, 7.262], [2.291, 1.79, 14.322], [5.149, 3.364, 6.332], [10.038, 2.383, 5.938], [9.385, 9.998, 7.782], [8.171, 4.303, 7.76], [5.798, 0.552, 6.777], [4.082, 1.812, 10.018], [9.48, 3.697, 8.508], [8.848, 3.365, 5.398], [0.611, 9.527, 12.059], [4.233, 8.568, 7.067], [6.54, 8.997, 11.06], [9.068, 3.247, 9.998], [7.244, 10.468, 6.397], [8.555, 5.945, 5.628], [9.135, 7.288, 6.347], [3.101, 3.611, 12.399], [5.317, 2.325, 9.101], [8.223, 7.359, 7.706], [0.26, 7.228, 6.525], [1.817, 6.752, 6.56], [8.934, 8.699, 5.546], [0.267, 8.017, 11.387], [1.186, 1.616, 22.731], [5.593, 5.056, 19.037], [3.781, 3.366, 21.646], [10.56, 8.626, 19.059], [9.029, 6.866, 21.622], [4.012, 3.454, 19.528], [2.664, 5.114, 21.35], [3.589, 6.174, 15.256], [7.909, 5.117, 21.338], [2.768, 3.393, 17.818], [5.151, 3.37, 23.119], [7.594, 10.36, 23.156], [6.446, 1.614, 22.742], [9.377, 10.372, 19.534], [3.782, 6.868, 21.643], [5.55, 5.502, 15.67], [9.027, 10.366, 21.622], [2.338, 3.363, 23.167], [3.964, 10.345, 19.398], [9.248, 6.86, 19.354], [4.28, 8.397, 17.492], [6.446, 5.116, 22.739], [10.396, 3.365, 23.098], [1.19, 5.113, 22.732], [6.404, 10.401, 18.613], [4.37, 2.023, 17.4], [6.89, 5.135, 17.186], [5.191, 1.622, 21.16], [5.191, 8.616, 21.159], [7.595, 6.866, 23.153], [2.336, 6.866, 23.159], [1.885, 1.497, 17.612], [7.91, 8.615, 21.335], [10.438, 1.619, 21.141], [6.514, 3.237, 19.023], [9.365, 3.366, 19.507], [10.439, 8.62, 21.143], [3.675, 10.223, 15.908], [1.333, 3.341, 19.206], [6.447, 8.613, 22.737], [8.212, 6.788, 17.394], [7.594, 3.367, 23.155], [1.19, 8.617, 22.73], [4.135, 6.839, 19.57], [3.779, 10.369, 21.642], [5.15, 10.369, 23.114], [4.02, 8.277, 13.835], [2.335, 10.366, 23.163], [2.714, 10.119, 17.635], [6.55, 7.556, 16.027], [5.365, 1.585, 19.049], [9.825, 1.762, 17.225], [10.397, 6.867, 23.097], [5.15, 6.867, 23.119], [1.313, 10.202, 19.175], [5.515, 8.694, 19.091], [1.702, 5.258, 17.57], [2.835, 6.826, 18.048], [6.64, 7.034, 18.843], [10.675, 5.082, 19.073], [9.027, 3.367, 21.623], [0.203, 1.489, 19.067], [2.663, 1.618, 21.348], [10.438, 5.114, 21.145], [1.453, 3.382, 16.024], [2.665, 8.62, 21.349], [5.189, 5.12, 21.16], [4.261, 5.151, 17.534], [10.394, 10.372, 23.096], [7.91, 1.615, 21.344], [9.814, 1.976, 14.488], [5.12, 8.958, 15.415], [1.342, 6.898, 19.422], [0.582, 1.72, 15.738], [5.936, 3.926, 13.046], [1.598, 8.346, 17.361], [9.364, 9.328, 14.405], [9.524, 5.165, 17.391], [9.385, 6.892, 15.467], [8.206, 3.292, 17.596], [9.446, 8.57, 17.292], [4.558, 1.577, 15.228], [10.477, 8.579, 15.589], [8.12, 7.391, 13.596], [6.166, 10.445, 14.756], [0.932, 10.286, 15.887], [1.452, 7.504, 14.611], [5.368, 3.633, 15.066], [10.091, 6.98, 12.314], [0.555, 5.341, 15.59], [8.088, 0.611, 13.652]]}, "run_times": ["melt and quench of 2 cells with the learned potential PET-MAD, 64 runs (163 atoms): 3,437 to 7,328 s each on 4 vCPUs (AMD EPYC).", "r²SCAN relaxation, 128 runs (163 atoms): 124 to 927 s each on 16 vCPUs (AMD EPYC, Intel Xeon).", "HSE06 single point, 4 runs (163 atoms): 582 to 1,084 s each on 16 vCPUs (AMD EPYC, Intel Xeon)."]}